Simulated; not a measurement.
{"formula": "Mn6OF11", "space_group": "Cm", "property": "infrared spectrum", "method": {"name": "r²SCAN+U (U = 1.7 eV on Mn), from the harmonic vibrations at Γ and the Born charges, with those charges from Berry phases, and with the electronic permittivity in HSE06", "program": "dft", "known_error": "In our tests of r²SCAN on 200 measured infrared and Raman lines of 41 crystals, half of the frequencies were within 1.6% and nine in ten within 7%, soft ones worst, but no intensity was compared with a measurement; none of those tests was on a magnet."}, "notes": ["In our tests HSE06's electronic permittivity was 5% below the measured one in MnO, and 7 to 25% below PBEsol+U's in four oxides.", "By symmetry, the optical modes are 31A′ + 20A″, seen in both Raman and infrared spectra.", "Only a few kinds of bond are examined in naming a mode's motion, so it may also stretch others.", "The lines are at their harmonic, transverse frequencies. Stability away from Γ wasn't calculated. Intensities are areas, averaged over directions and for a mole of the formula as it's written. A relative one has the largest as 100. Brackets give the direction of the field that is absorbed. Only the main shares of the kinetic energy are given.", "The remaining notes are on the crystal's structure and ground state.", "In our tests on five chlorides and bromides, the gap in r²SCAN with a U was up to 1.5 eV too narrow. We have tested no fluoride, whose gap may be several eV too narrow.", "r²SCAN+U can choose the wrong magnetic order, or give one to a crystal that really has none."], "caution": "Some of these results are doubtful; see the notes after them.", "values": {"infrared_active_lines": 51, "strongest_line_cm-1": 292, "its_intensity_km_per_mol": 594, "total_intensity_km_per_mol": 4989, "highest_polar_longitudinal_frequency_cm-1": 600, "lines": [{"frequency_cm-1": 53, "symmetry": "A″ (∥ b)", "relative_intensity": 0, "raman_active": true, "kinetic_energy": "F 78%, Mn 20%"}, {"frequency_cm-1": 64, "symmetry": "A″ (∥ b)", "relative_intensity": 0, "raman_active": true, "kinetic_energy": "F 60%, Mn 36%"}, {"frequency_cm-1": 80, "symmetry": "A′ (⊥ b)", "relative_intensity": 2, "raman_active": true, "kinetic_energy": "Mn 47%, F 43%"}, {"frequency_cm-1": 82, "symmetry": "A″ (∥ b)", "relative_intensity": 0, "raman_active": true, "kinetic_energy": "Mn 64%, F 31%"}, {"frequency_cm-1": 105, "symmetry": "A′ (⊥ b)", "relative_intensity": 1, "raman_active": true, "kinetic_energy": "Mn 69%, F 29%"}, {"frequency_cm-1": 119, "symmetry": "A″ (∥ b)", "relative_intensity": 0, "raman_active": true, "kinetic_energy": "F 65%, Mn 32%"}, {"frequency_cm-1": 122, "symmetry": "A′ (⊥ b)", "relative_intensity": 4, "raman_active": true, "kinetic_energy": "Mn 57%, F 42%"}, {"frequency_cm-1": 126, "symmetry": "A′ (⊥ b)", "relative_intensity": 1, "raman_active": true, "kinetic_energy": "Mn 61%, F 38%"}, {"frequency_cm-1": 127, "symmetry": "A″ (∥ b)", "relative_intensity": 3, "raman_active": true, "kinetic_energy": "F 94%"}, {"frequency_cm-1": 136, "symmetry": "A″ (∥ b)", "relative_intensity": 25, "raman_active": true, "kinetic_energy": "F 75%, Mn 22%"}, {"frequency_cm-1": 138, "symmetry": "A′ (⊥ b)", "relative_intensity": 5, "raman_active": true, "kinetic_energy": "Mn 62%, F 36%"}, {"frequency_cm-1": 143, "symmetry": "A″ (∥ b)", "relative_intensity": 0, "raman_active": true, "kinetic_energy": "F 91%"}, {"frequency_cm-1": 157, "symmetry": "A″ (∥ b)", "relative_intensity": 0, "raman_active": true, "kinetic_energy": "F 86%"}, {"frequency_cm-1": 160, "symmetry": "A″ (∥ b)", "relative_intensity": 0, "raman_active": true, "kinetic_energy": "F 88%"}, {"frequency_cm-1": 164, "symmetry": "A′ (⊥ b)", "relative_intensity": 65, "raman_active": true, "kinetic_energy": "F 66%, Mn 34%"}, {"frequency_cm-1": 191, "symmetry": "A″ (∥ b)", "relative_intensity": 36, "raman_active": true, "kinetic_energy": "F 55%, Mn 34%"}, {"frequency_cm-1": 195, "symmetry": "A″ (∥ b)", "relative_intensity": 0, "raman_active": true, "kinetic_energy": "F 81%, Mn 19%"}, {"frequency_cm-1": 196, "symmetry": "A′ (⊥ b)", "relative_intensity": 2, "raman_active": true, "kinetic_energy": "Mn 58%, F 42%"}, {"frequency_cm-1": 201, "symmetry": "A′ (⊥ b)", "relative_intensity": 5, "raman_active": true, "kinetic_energy": "Mn 53%, F 46%"}, {"frequency_cm-1": 217, "symmetry": "A′ (⊥ b)", "relative_intensity": 11, "raman_active": true, "kinetic_energy": "F 63%, Mn 35%"}, {"frequency_cm-1": 221, "symmetry": "A′ (⊥ b)", "relative_intensity": 4, "raman_active": true, "kinetic_energy": "Mn 55%, F 41%"}, {"frequency_cm-1": 226, "symmetry": "A″ (∥ b)", "relative_intensity": 0, "raman_active": true, "kinetic_energy": "F 52%, Mn 48%"}, {"frequency_cm-1": 237, "symmetry": "A′ (⊥ b)", "relative_intensity": 3, "raman_active": true, "kinetic_energy": "Mn 63%, F 34%"}, {"frequency_cm-1": 243, "symmetry": "A″ (∥ b)", "relative_intensity": 0, "raman_active": true, "kinetic_energy": "F 64%, Mn 33%"}, {"frequency_cm-1": 245, "symmetry": "A′ (⊥ b)", "relative_intensity": 2, "raman_active": true, "kinetic_energy": "F 54%, Mn 45%"}, {"frequency_cm-1": 250, "symmetry": "A′ (⊥ b)", "relative_intensity": 6, "raman_active": true, "kinetic_energy": "F 76%, Mn 24%"}, {"frequency_cm-1": 255, "symmetry": "A″ (∥ b)", "relative_intensity": 9, "raman_active": true, "kinetic_energy": "Mn 91%"}, {"frequency_cm-1": 279, "symmetry": "A′ (⊥ b)", "relative_intensity": 9, "raman_active": true, "kinetic_energy": "F 76%, Mn 23%"}, {"frequency_cm-1": 283, "symmetry": "A″ (∥ b)", "relative_intensity": 0, "raman_active": true, "kinetic_energy": "Mn 41%, F 38%, O 21%"}, {"frequency_cm-1": 286, "symmetry": "A′ (⊥ b)", "relative_intensity": 19, "raman_active": true, "kinetic_energy": "F 54%, Mn 45%"}, {"frequency_cm-1": 290, "symmetry": "A″ (∥ b)", "relative_intensity": 0, "raman_active": true, "kinetic_energy": "F 94%"}, {"frequency_cm-1": 292, "symmetry": "A′ (⊥ b)", "relative_intensity": 100, "raman_active": true, "kinetic_energy": "F 53%, Mn 45%"}, {"frequency_cm-1": 302, "symmetry": "A′ (⊥ b)", "relative_intensity": 66, "raman_active": true, "kinetic_energy": "F 60%, Mn 40%"}, {"frequency_cm-1": 307, "symmetry": "A″ (∥ b)", "relative_intensity": 10, "raman_active": true, "kinetic_energy": "F 61%, O 32%"}, {"frequency_cm-1": 309, "symmetry": "A′ (⊥ b)", "relative_intensity": 32, "raman_active": true, "kinetic_energy": "F 61%, Mn 35%"}, {"frequency_cm-1": 317, "symmetry": "A″ (∥ b)", "relative_intensity": 3, "raman_active": true, "kinetic_energy": "F 81%, Mn 17%"}, {"frequency_cm-1": 322, "symmetry": "A′ (⊥ b)", "relative_intensity": 7, "raman_active": true, "kinetic_energy": "F 62%, Mn 37%"}, {"frequency_cm-1": 331, "symmetry": "A′ (⊥ b)", "relative_intensity": 24, "raman_active": true, "kinetic_energy": "F 69%, Mn 26%"}, {"frequency_cm-1": 338, "symmetry": "A′ (⊥ b)", "relative_intensity": 0, "raman_active": true, "kinetic_energy": "F 73%, Mn 27%"}, {"frequency_cm-1": 341, "symmetry": "A″ (∥ b)", "relative_intensity": 68, "raman_active": true, "kinetic_energy": "F 81%, Mn 19%"}, {"frequency_cm-1": 351, "symmetry": "A′ (⊥ b)", "relative_intensity": 23, "raman_active": true, "kinetic_energy": "F 68%, Mn 19%"}, {"frequency_cm-1": 358, "symmetry": "A′ (⊥ b)", "relative_intensity": 39, "raman_active": true, "kinetic_energy": "F 77%, Mn 19%"}, {"frequency_cm-1": 369, "symmetry": "A″ (∥ b)", "relative_intensity": 93, "raman_active": true, "kinetic_energy": "F 81%, Mn 18%"}, {"frequency_cm-1": 373, "symmetry": "A′ (⊥ b)", "relative_intensity": 11, "raman_active": true, "kinetic_energy": "O 50%, F 34%, Mn 17%", "motion": "stretches Mn–O"}, {"frequency_cm-1": 393, "symmetry": "A′ (⊥ b)", "relative_intensity": 38, "raman_active": true, "kinetic_energy": "F 77%, Mn 19%"}, {"frequency_cm-1": 401, "symmetry": "A′ (⊥ b)", "relative_intensity": 52, "raman_active": true, "kinetic_energy": "F 90%"}, {"frequency_cm-1": 427, "symmetry": "A′ (⊥ b)", "relative_intensity": 8, "raman_active": true, "kinetic_energy": "F 92%"}, {"frequency_cm-1": 437, "symmetry": "A′ (⊥ b)", "relative_intensity": 20, "raman_active": true, "kinetic_energy": "F 84%, Mn 15%"}, {"frequency_cm-1": 449, "symmetry": "A′ (⊥ b)", "relative_intensity": 15, "raman_active": true, "kinetic_energy": "F 83%"}, {"frequency_cm-1": 476, "symmetry": "A′ (⊥ b)", "relative_intensity": 1, "raman_active": true, "kinetic_energy": "F 97%"}, {"frequency_cm-1": 588, "symmetry": "A′ (⊥ b)", "relative_intensity": 16, "raman_active": true, "kinetic_energy": "O 75%, Mn 19%", "motion": "stretches Mn–O"}]}, "structure": {"cell": {"a": 9.39, "b": 6.897, "c": 7.513, "beta": 109.56}, "sites": [["Mn", "2a", 0, 0, 0], ["Mn", "2a", 0.0031, 0, 0.469], ["Mn", "2a", 0.3152, 0, 0.323], ["Mn", "2a", 0.3309, 0, 0.8152], ["Mn", "2a", 0.6614, 0, 0.1443], ["Mn", "2a", 0.669, 0, 0.6349], ["O", "2a", 0.0909, 0, 0.288], ["F", "2a", 0.2311, 0, 0.0215], ["F", "2a", 0.438, 0, 0.6157], ["F", "2a", 0.5509, 0, 0.3421], ["F", "2a", 0.7628, 0, 0.9338], ["F", "2a", 0.908, 0, 0.6724], ["F", "4b", 0.1621, 0.1929, 0.6383], ["F", "4b", 0.3328, 0.3098, 0.3214], ["F", "4b", 0.498, 0.1979, 0.9751]], "relaxed_in": "r²SCAN+U (U = 1.7 eV on Mn)", "starting_structure": "a calculated one from the Alexandria database"}, "ground_state": {"method": "r²SCAN+U", "program": "dft", "energy_above_hull_meV_per_atom": 28, "magnetic_order": "ferrimagnetic"}, "notes_on_the_results": {"notes": ["The second strongest line, at 369 cm⁻¹, is 93% as strong as the strongest, so a small error could make them change places.", "The Born charges, as means over directions and each element's atoms, are 2.37 for Mn, −0.61 for O and −1.24 for F. A line's dipole needn't follow from the mean Born charges, since their principal values run from −0.86 to −0.35 for O and from −2.94 to −0.50 for F.", "The remaining notes are on the crystal's structure and ground state.", "Another structure of this formula, one from the Materials Project in space group P-1, lies 17 meV per atom below the crystal."]}, "run_times": {"this_property": ["r²SCAN+U finite-difference Γ-point phonons with their ground state (18 atoms, 128 k-points, spin-polarised): 21 min on 16 vCPUs (Intel Xeon).", "r²SCAN+U single point with Berry-phase polarisation, 67 runs (18 atoms, 245 k-points, spin-polarised): 20 s to 2.3 min each on 16 vCPUs, summing to 82 min.", "HSE06 single point (18 atoms, 45 k-points, spin-polarised): 7.2 min on 16 vCPUs (Intel Xeon).", "HSE06 DFPT permittivity and Born charges with their ground state (18 atoms, 45 k-points, further k-points of its own for the field's response, spin-polarised): 16 min on 32 vCPUs (Intel Xeon).", "Together these used 38 vCPU-hours."]}}